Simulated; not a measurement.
{"formula": "La3Ag2In9", "space_group": "Immm", "property": "Bader charges", "method": {"name": "r²SCAN, with Bader's analysis of the density", "program": "our DFT code", "known_error": "In our tests on over 100 crystals, our DFT code's and VASP's mean charges of an element differed by 0.01 e in the median, and by about 0.3 e at most, in perchlorates, where our DFT code's match a calculation with all the electrons."}, "notes": ["Sites are numbered by element in the order of the structure's list, and are given only where an element's atoms differ by 0.05 e or more.", "A Bader charge is not an oxidation state: in a salt it's usually smaller, and in an alloy it also counts how the atoms share the space.", "Our own script averages the atoms' charges, and gives any maximum of the density on a bond between two like atoms of a non-metal or metalloid to those atoms.", "Electrons between the atoms, as in an electride, count as an atom's unless the density has a maximum there."], "structure": {"cell": {"a": 4.72, "b": 11.172, "c": 13.682}, "sites": [["La", "2a", 0, 0, 0], ["La", "4i", 0, 0, 0.3185], ["Ag", "4h", 0, 0.2098, 0.5], ["In", "2d", 0.5, 0, 0.5], ["In", "8l", 0, 0.2777, 0.1321], ["In", "8l", 0, 0.3724, 0.3386]], "relaxed_in": "r²SCAN", "starting_structure": "a calculated one from the Alexandria database"}, "values": {"mean_charges_e": {"La": 1.38, "Ag": -0.56, "In": -0.34}, "charges_of_unlike_sites_e": {"In1": -0.34, "In2": -0.23, "In3": -0.44}, "mean_basin_volumes_Å3": {"La": 25.5, "Ag": 23.0, "In": 26.5}}, "ground_state": {"method": "r²SCAN", "program": "our DFT code", "energy_above_hull_meV_per_atom": 15, "magnetic_order": "none"}, "run_times": {"this_property": ["Our DFT code, r²SCAN single point with Bader charges (14 atoms, 288 k-points): 14 s on 16 vCPUs (AMD EPYC)."]}}